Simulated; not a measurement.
{"formula": "RhTa3S6", "space_group": "P6_322", "property": "orbital make-up of the electronic states", "method": {"name": "r²SCAN, with Löwdin's projections of the states", "program": "our DFT code", "known_error": "In our tests on 61 crystals, our DFT code and VASP agreed within 0.05 eV on a centre and 1 point on a share nine times in ten, but another choice of orbitals often changes a share by 10 to 60% of itself, and typically moves a centre by 0.1 eV, or by 0.3 for an early metal's d and 0.7 for a metal's p."}, "notes": ["Our DFT code projects the states on free atoms' orbitals, made orthogonal by Löwdin's method, and our own script averages over energy, so counts and shares are approximate.", "A shell's centre is the mean energy of the middle 80% of its filled states, over all its element's atoms, and its marks are the means around their 10% and 90% points. Its count includes its share of the bonds, so a formally empty shell has one too.", "Energies are from the Fermi level, and states are counted down to −12 eV, or −17 for Ta 5d and S 3p. A shell may have gaps between its marks, so its centre is a mean and needn't be a level. Weight in a distant band can pull a mark far out, and the centre too.", "Densities of states are of both spins, and are converged to about 5%, except beside narrow peaks and in dips. Those at the Fermi level are averaged over about 0.1 eV, so beside a steep edge they take in its tail.", "The rest of the states lies in shells that aren't named, such as most elements' outer s, or in no orbital, as between the atoms. Most metals' empty p shells aren't projected on, so their neighbours' counts and shares take in part of that weight.", "These states are calculated without spin–orbit coupling, which would split Ta 5d."], "structure": {"cell": {"a": 5.756, "c": 12.072}, "sites": [["Rh", "2c", "1/3", "2/3", 0.25], ["Ta", "2a", 0, 0, 0], ["Ta", "4f", "1/3", "2/3", 0.5038], ["S", "12i", 0.0014, 0.3323, 0.8702]], "relaxed_in": "r²SCAN", "starting_structure": "a calculated one from the Materials Project"}, "values": {"filled_shells": {"Rh 4d": {"electrons_per_atom": 8.0, "centre_eV": -3.34, "lower_mark_eV": -6.4, "upper_mark_eV": -1.2}, "Ta 5d": {"electrons_per_atom": 4.0, "centre_eV": null, "lower_mark_eV": null, "upper_mark_eV": -0.8}, "S 3p": {"electrons_per_atom": 4.4, "centre_eV": -4.73, "lower_mark_eV": -7.0, "upper_mark_eV": -2.3}}, "states_at_the_fermi_level_per_eV_per_atom": 0.33, "mean_states_per_eV_per_atom_in_ranges_from_the_fermi_level": {"−1.5 to 0 eV": 0.35, "−0.3 to 0 eV": 0.26, "0 to 0.3 eV": 0.48, "0 to 1.5 eV": 0.27}, "shares_at_the_fermi_level_percent": {"Ta 5d": 43, "Rh 4d": 25, "S 3p": 23, "the rest": 8}, "states_at_the_fermi_level_per_eV_per_atom_of_its_element": {"Rh 4d": 0.82, "Ta 5d": 0.47, "S 3p": 0.13}}, "ground_state": {"method": "r²SCAN", "program": "our DFT code", "energy_above_hull_meV_per_atom": 0, "magnetic_order": "none"}, "notes_on_the_results": {"notes": ["Part of Ta 5d lies far down, among the s bands, which pull its lower mark down to −10.3 eV, and can pull its centre too, which comes out at −3.82 eV, so neither is given as a value.", "Within 1.5 eV of the Fermi level the density of states, per eV and atom and averaged over about 0.1 eV, is highest (0.52) at +0.55 eV. It stays above half of that from −0.62 to +0.83 eV. Within 1.5 eV of the Fermi level it is lowest (0.000) at +1.40 eV."]}, "run_times": {"this_property": ["Our DFT code, r²SCAN single point with density of states (20 atoms, 147 k-points, 1,014-point k-mesh for the density of states): 47 s on 16 vCPUs (AMD EPYC)."]}}